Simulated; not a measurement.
{"formula": "NaVO(PO4)", "space_group": "Pnma", "property": "altermagnetism and spin splitting", "method": {"name": "r²SCAN+U (U = 1 eV on V)", "program": "dft", "known_error": "Its classing of a given order agreed with a second analysis for all 137 antiferromagnets in our tests, so it is as sure as the calculated order and structure."}, "notes": ["The remaining notes are on the crystal's structure and ground state.", "r²SCAN+U can choose the wrong magnetic order, or give one to a crystal that really has none.", "A U can give moments to a compound with one d electron that really has none, as it does the metal SrVO₃, and VO₂, whose ions really pair."], "values": {"is_altermagnet": false, "largest_spin_moment_within_a_sphere_μB": 0.73, "best_other_order_less_best_altermagnet_meV_per_magnetic_atom": -3.3}, "structure": {"cell": {"a": 7.404, "b": 6.387, "c": 7.692}, "sites": [["Na", "4a", 0, 0, 0], ["V", "4c", 0.1726, 0.25, 0.2871], ["P", "4c", 0.3773, 0.25, 0.8933], ["O", "4c", 0.057, 0.25, 0.5081], ["O", "4c", 0.2168, 0.25, 0.022], ["O", "4c", 0.3925, 0.25, 0.3233], ["O", "8d", 0.1343, 0.5576, 0.2726]], "relaxed_in": "r²SCAN+U (U = 1 eV on V)", "starting_structure": "a calculated one from the Materials Project"}, "ground_state": {"method": "r²SCAN+U", "program": "dft", "energy_above_hull_meV_per_atom": 32, "magnetic_order": "antiferromagnetic"}, "notes_on_the_results": {"notes": ["In the calculated order, spins are parallel out to 3.75 Å, and opposed in all of the V–V pairs at 5.13 Å and in all at 5.24 Å. The real crystal's pattern can be another.", "It isn't an altermagnet, since an inversion takes one spin's atoms to the other's, which makes the two spins' bands the same at every k-point. Of the orders that were searched, the best altermagnet lies 3.3 meV per V higher. That compares the best order of each sort on the structure and k-points of the search's rougher runs, and so leaves out what each gains by relaxing.", "The remaining notes are on the crystal's structure and ground state.", "The crystal lies 32 meV per atom above another structure of this formula, a measured one (COD 8104522) in space group P2_1/c."]}}